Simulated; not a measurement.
{"formula": "Tl2BiPuS4", "space_group": "P2/m", "property": "relaxed structure and formation energy", "method": {"name": "r²SCAN+rVV10", "program": "dft", "known_error": "On compounds of Pa to Cm in our tests, with or without rVV10, it missed over 50 measured formation enthalpies by 0.07 to 0.08 eV per atom and 147 volumes by 2.2% on average."}, "notes": ["A learned potential took the relaxation's first steps, and DFT finished it. No distortion of lower symmetry was looked for, except any that an order of spins or orbitals brings, so the crystal may be unstable against one.", "The values with spin–orbit coupling rest on a further run, with no atom moved and the spins started along c. All the others leave it out. With Pa to Cm we haven't tested the coupling's effect on the formation energy against measurement, and it can differ much between functionals and between programs.", "The hull is built from a list of measured and predicted phases of these elements, in the same method. Most of those were relaxed by a learned potential and then loosely by DFT, which in a few left the potential's cell as it was.", "In our tests the cohesive energies of Th to Cm missed by up to 1 eV per atom.", "Without spin–orbit coupling, which lowers free atoms of Tl, Pb, Bi and Po, the cohesive energy is too high.", "The density takes Pu's mass number as 244.", "A label such as Tl1 counts that element's sites, in the structure's order.", "Our list of phases has no other structure of this formula, so none was compared.", "A partly filled 5f shell has several states in r²SCAN, and a calculation can end in one that is up to 0.1 eV per atom above the lowest, with another gap and another ranking of the magnetic orders.", "The moments on plutonium are the spins alone, without the orbital moment, which opposes the spin and is usually as large or larger. The real moments on plutonium, and their order, may be quite different, or they may vanish. With five 5f electrons plutonium's real moment is about 1 μB at most, and with six it is zero, so a larger spin here doesn't mean a larger real moment.", "Plutonium has no stable isotope, so this crystal is radioactive.", "Its two gaps alone don't show whether spin–orbit coupling has inverted the bands.", "With spin–orbit coupling a gap in r²SCAN+rVV10 is usually too narrow, unless the bands are inverted, so it needn't be nearer the real one than the gap without.", "r²SCAN+rVV10 can choose the wrong magnetic order, or give one to a crystal that really has none."], "structure": {"cell": {"a": 7.095, "b": 4.12, "c": 7.73, "beta": 107.94}, "sites": [["Tl", "1a", 0, 0, 0], ["Tl", "1e", 0.5, 0.5, 0], ["Bi", "1f", 0, 0.5, 0.5], ["Pu", "1g", 0.5, 0, 0.5], ["S", "2m", 0.2399, 0, 0.7086], ["S", "2n", 0.2691, 0.5, 0.2948]], "relaxed_in": "r²SCAN+rVV10", "before_relaxation": {"source": "a calculated one from the Alexandria database", "space_group": "P2/m", "cell": {"a": 7.16, "b": 4.122, "c": 7.822, "beta": 107.71}, "sites": [["Tl", "1a", 0, 0, 0], ["Tl", "1e", 0.5, 0.5, 0], ["Bi", "1f", 0, 0.5, 0.5], ["Pu", "1g", 0.5, 0, 0.5], ["S", "2m", 0.2408, 0, 0.7063], ["S", "2n", 0.2751, 0.5, 0.3008]]}}, "values": {"formation_energy_eV_per_atom": -1.011, "energy_above_hull_meV_per_atom": 0, "cohesive_energy_eV_per_atom": 3.92, "band_gap_eV": 0.68, "gap_is_direct": false, "least_direct_gap_eV": 0.72, "density_g_per_cm3": 7.65, "volume_Å3_per_atom": 26.87, "magnetic_order": "antiferromagnetic", "kind_of_order_is_decided_in_this_method": true, "net_moment_μB_per_formula_unit": 0.0, "formation_energy_with_spin_orbit_eV_per_atom": -0.922, "band_gap_with_spin_orbit_eV": 0.05, "dimensions_of_bonding": 3, "is_polar": false, "nearest_neighbours_Å": {"Pu–S": 2.8, "Bi–S": 2.83, "Tl–S": 3.19}, "neighbours": {"Tl1": "6 S (2 at 3.21 and 4 at 3.23 Å) [TlS₆ octahedron, angles 79 to 101°]", "Tl2": "6 S at 3.19 Å [TlS₆ octahedron, angles 79 to 101°]", "Bi": "6 S (2 at 2.83 and 4 at 2.84 Å) [BiS₆ octahedron, angles 86 to 94°]", "Pu": "6 S at 2.80 Å [PuS₆ octahedron, angles 85 to 95°]", "S1": "1 Pu at 2.80 Å, 2 Bi at 2.84 Å and 3 Tl (2 at 3.19 and 1 at 3.21 Å)", "S2": "2 Pu at 2.80 Å, 1 Bi at 2.83 Å and 3 Tl (1 at 3.19 and 2 at 3.23 Å)"}, "lowest_mixture_of_other_formulas": [{"formula": "Tl4Bi2S5", "space_group": "Pnma", "share_of_atoms": 0.688, "formation_energy_eV_per_atom": -0.49, "structure_is_from": "the Materials Project"}, {"formula": "Pu2S3", "space_group": "Pnma", "share_of_atoms": 0.312, "formation_energy_eV_per_atom": -2.157, "structure_is_by_analogy": true}], "energy_above_that_mixture_meV_per_atom": 0}, "notes_on_the_results": {"notes": ["Through its 6 S, Tl1 shares edges with 6 Tl, 4 Bi and 2 Pu, and corners with 6 Pu. Through its 6 S, Tl2 shares edges with 6 Tl, 2 Bi and 4 Pu, and corners with 6 Bi. Through its 6 S, Bi shares edges with 6 Tl, 2 Bi and 4 Pu, and corners with 6 Tl. Through its 6 S, Pu shares edges with 6 Tl, 4 Bi and 2 Pu, and corners with 6 Tl.", "The formation energy is relative to hcp Tl, rhombohedral Bi, distorted δ-Pu (not its usual form, antiferromagnetic in r²SCAN+rVV10, unlike the real metal) and orthorhombic S₈.", "Its gap is called direct or indirect in the zone of the magnetic cell, which is twice as large as the crystal's primitive cell and folds its bands. r²SCAN puts the filled 5f levels of plutonium too high and the empty ones too low, so the real gap may be much wider than r²SCAN's."]}, "run_times": {"relaxation_and_ground_state": ["The learned potential PET-OMat, first guess at the structure, which DFT may not use (8 atoms): 14 s on 4 vCPUs (AMD EPYC).", "r²SCAN+rVV10 single point, 5 runs (8 atoms, spin-polarised): from 31 s (96 k-points, light settings) to 57 s (48 k-points) on 4 vCPUs, summing to 3.1 min.", "r²SCAN+rVV10 single point, 8 runs (spin-polarised): from 12 s (16 atoms, 50 k-points, light settings) to 54 s (8 atoms, 256 k-points) on 16 vCPUs, summing to 4.0 min.", "r²SCAN+rVV10 relaxation, 4 runs (spin-polarised): from 63 s (8 atoms, 210 k-points, 4 steps) to 2.4 min (8 atoms, 96 k-points, 7 steps) on 16 vCPUs, summing to 6.0 min.", "r²SCAN+rVV10 single point with band energies, 3 runs (16 atoms, spin-polarised): from 25 s (30 k-points, bands at 10 k-points) to 97 s (105 k-points, bands at 121 k-points) on 16 vCPUs, summing to 2.6 min.", "r²SCAN+rVV10+SOC single point with band energies, 2 runs (16 atoms, 30 k-points): 4.3 min (bands at 10 k-points) and 14 min (with a search for the band edges over many further k-points) on 16 vCPUs (Intel Xeon).", "Together these used 8.5 vCPU-hours."]}}